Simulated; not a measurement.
{"material": "amorphous Si₈₄H₈N₈ at 2.337 g/cm³", "nominal_atomic_percent": {"H": 8.0, "N": 8.0, "Si": 84.0}, "how_its_cells_were_made": "Learned potentials (NEPs) cooled 6 melts of about 106 atoms (starting temperature 2300 to 3200 K) at 5 to 28 K/ps, at the stated density. Of several coolings of each, the amorphous one of lowest energy was annealed by the learned potential PET-MAD. The amorphous ones were 4 from NEP89 and 2 from the NEP fitted to PBEsol. VASP, in r²SCAN+rVV10 without spin, then relaxed each glass's atoms at 0 K. Springs hindered gas molecules from forming while it was hot. The density is an input. So fast a quench leaves far more dangling bonds than a real film has, and the composition may really crystallise or unmix.", "cell": "Number 5 of 6. One cell's values scatter about the glass's.", "atoms_in_the_cell": {"H": 8, "N": 8, "Si": 87}, "structure": {"method": "A learned potential's quench, last relaxed in r²SCAN+rVV10 by our DFT code.", "cubic_cell_side_angstrom": 12.213, "positions_angstrom": {"H": [[0.89, 9.92, 3.02], [11.94, 9.78, 7.21], [12.12, 4.0, 8.6], [5.26, 8.0, 8.02], [3.1, 9.75, 7.75], [9.98, 3.27, 8.03], [5.6, 12.06, 4.57], [1.41, 7.96, 10.65]], "N": [[10.61, 5.54, 7.0], [1.96, 4.76, 9.31], [1.81, 5.53, 6.59], [0.3, 6.95, 8.55], [10.12, 8.19, 7.99], [2.71, 7.47, 8.5], [12.17, 7.57, 5.91], [10.16, 5.32, 9.77]], "Si": [[11.23, 5.7, 11.14], [6.82, 2.45, 3.38], [5.0, 4.2, 6.26], [3.92, 3.06, 0.47], [6.19, 2.92, 1.06], [5.79, 8.44, 2.02], [7.84, 2.7, 6.57], [8.38, 7.78, 7.99], [0.28, 3.48, 2.24], [9.2, 10.9, 9.72], [2.22, 7.28, 3.55], [5.35, 1.52, 9.37], [7.17, 8.28, 0.11], [2.69, 9.44, 0.1], [0.45, 10.4, 9.35], [0.51, 8.73, 0.39], [5.76, 9.09, 5.18], [10.35, 2.58, 11.87], [10.63, 9.14, 9.39], [8.39, 0.8, 2.89], [1.31, 8.25, 9.2], [10.24, 8.73, 2.94], [5.82, 10.82, 7.16], [1.23, 4.73, 10.94], [1.75, 6.08, 8.2], [1.35, 2.55, 5.24], [7.38, 9.61, 3.27], [3.22, 1.69, 3.89], [0.06, 9.32, 5.82], [6.59, 11.66, 2.21], [6.34, 5.58, 4.91], [3.27, 5.26, 12.04], [3.35, 5.71, 2.2], [9.93, 0.67, 8.81], [0.27, 11.95, 4.24], [4.28, 0.06, 2.2], [2.69, 4.03, 6.4], [10.75, 4.49, 8.36], [3.91, 9.92, 2.03], [1.0, 6.3, 5.24], [8.76, 2.27, 10.18], [7.06, 11.64, 12.15], [1.25, 0.72, 0.43], [7.03, 6.17, 11.36], [5.58, 6.16, 2.69], [10.74, 4.52, 0.95], [3.55, 0.78, 0.06], [7.49, 7.45, 5.69], [0.79, 10.84, 11.69], [9.38, 8.92, 0.73], [4.26, 7.82, 9.14], [9.3, 6.92, 4.08], [0.06, 0.3, 8.35], [6.77, 11.23, 4.98], [4.91, 5.88, 10.36], [9.34, 11.14, 12.12], [4.03, 9.81, 10.45], [3.46, 9.16, 4.19], [11.3, 7.09, 7.35], [10.9, 7.95, 11.44], [11.99, 1.07, 6.14], [8.47, 5.82, 9.5], [2.74, 3.35, 8.64], [10.71, 10.43, 4.42], [3.58, 12.2, 9.87], [8.99, 11.93, 4.92], [6.11, 1.07, 7.1], [9.0, 5.18, 2.46], [10.07, 0.8, 1.2], [10.15, 5.07, 5.35], [3.37, 11.17, 7.37], [9.64, 1.24, 6.55], [7.64, 3.76, 8.69], [2.02, 10.64, 5.35], [0.41, 8.53, 2.66], [6.28, 9.87, 10.89], [12.15, 1.09, 2.31], [12.17, 4.32, 4.38], [1.7, 1.44, 9.51], [5.24, 3.98, 8.74], [6.82, 1.58, 11.3], [8.11, 4.08, 4.52], [7.31, 9.82, 8.79], [7.07, 5.06, 1.19], [2.68, 3.47, 2.4], [0.48, 2.46, 11.26], [5.19, 2.1, 5.15]]}}, "density": {"method": "It's an input.", "g_per_cm3": 2.34}, "pressure": {"method": "The static pressure at that density, in r²SCAN+rVV10 by our DFT code.", "known_error": "It was within 1.5 GPa of VASP's in 19 films. It depends on the quench, and isn't a prediction of a deposited film's stress.", "gpa": -0.3}, "thermal_conductivity": {"method": "Calculated by the harmonic theory of Allen and Feldman, in r²SCAN+rVV10 without spin, by our plane-wave PAW DFT code. That relaxed the cell's atoms again at its volume, to 0.003 eV/Å, and found its force constants by perturbation theory, at 500 eV and the k-point (¼, ¼, ¼). They were interpolated to 4×4×4 wavevectors. The long-ranged forces of the Born charges are left out in this cell, where the filled and empty levels at that k-point, which may be a defect's, lie within 0.5 eV, and the levels there are smeared by 0.05 eV. A mode's diffusivity sums its couplings to the others by the heat flux, and we gave that sum's delta function a Gaussian's standard deviation of 1.1 meV, which is four spacings of the lower half of the modes. The modes have Bose–Einstein statistics, and the structure is frozen at every temperature. Anharmonicity, the long free paths of sound waves, any electrons' heat and a film's interfaces are left out.", "known_error": "It failed its check, and can read far too low. For 17 films of silicon nitride, silicon and carbon at room temperature, it gave a median 0.7 of the measured value, and 0.4 to 1.0 for eight in ten. It told them apart no better than one constant does. Hydrogenated silicon came out at a third of the measured value, and a bulk diamond-like carbon at under a tenth. Three carbon films read 0.8 to 1.5 at room temperature, and 0.4 to 0.9 at 100 K.", "cautions": ["Some of these results are doubtful; see the notes after them."], "at_300_k_w_per_m_k": 0.714, "along_x_y_and_z_at_300_k_w_per_m_k": [0.724, 0.639, 0.778], "by_temperature_w_per_m_k": {"100 K": 0.431, "150 K": 0.564, "200 K": 0.64, "250 K": 0.686, "300 K": 0.714, "400 K": 0.745, "500 K": 0.761, "600 K": 0.77}, "notes_on_the_results": {"cautions": ["In this cell, halving or doubling the Gaussian changes the value at 300 K by 12%.", "In this cell, halving or doubling the Gaussian changes the value at 100 K by 20%."]}}, "run_times": ["r²SCAN+rVV10 relaxation, perturbation theory and Allen–Feldman sums in our DFT code (103 atoms): 737 s on 16 vCPUs (AMD EPYC)."]}